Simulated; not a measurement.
{"formula": "RbTiO(PO4)", "space_group": "Pna2_1", "property": "relaxed structure and ground state", "method": {"name": "rVV10", "program": "VASP 6.6.1", "in_general": "The crystal is relaxed with density functional theory in VASP, a plane-wave PAW code, using rVV10, a nonlocal van der Waals functional, with spin. DFT starts from a learned potential's guess (PET-MAD or PET-OMat) where that lies near the starting structure, and from the starting structure too where the guess goes far. A few collinear magnetic orders are tried wherever a moment survives, and the relaxation keeps the starting symmetry unless such an order lowers it. All this is at 0 K, for perfectly ordered crystals, without zero-point energy, spin–orbit coupling or a Hubbard U. VASP gives the energies, forces and stresses, and our own optimiser moves the atoms and the cell, with the stress corrected for the finite cutoff."}, "values": {"volume_Å3_per_atom": 14.28, "density_g_per_cm3": 3.55, "formation_energy_eV_per_atom": -2.74, "band_gap_eV": 3.02, "least_direct_gap_eV": 3.02, "magnetic_order": "none"}, "structure": {"cell": {"a": 13.082, "b": 6.571, "c": 10.63}, "sites": [["Rb", "4a", 0.1065, 0.1913, 0], ["Rb", "4a", 0.1155, 0.7834, 0.2481], ["Ti", "4a", 0.1282, 0.4992, 0.5704], ["Ti", "4a", 0.2464, 0.7623, 0.82], ["P", "4a", 0.0006, 0.3333, 0.3156], ["P", "4a", 0.1793, 0.0034, 0.5633], ["O", "4a", 0.013, 0.4806, 0.4278], ["O", "4a", 0.013, 0.5399, 0.6919], ["O", "4a", 0.0946, 0.8074, 0.8375], ["O", "4a", 0.0982, 0.2002, 0.2951], ["O", "4a", 0.1115, 0.1925, 0.5921], ["O", "4a", 0.1129, 0.8141, 0.5322], ["O", "4a", 0.2207, 0.4607, 0.4338], ["O", "4a", 0.2227, 0.5506, 0.6875], ["O", "4a", 0.2491, 0.4615, 0.1779], ["O", "4a", 0.248, 0.5435, 0.9484]], "relaxed_in": "rVV10", "starting_structure": "a measured one from the Crystallography Open Database", "before_relaxation": {"space_group": "Pna2_1", "cell": {"a": 12.963, "b": 6.503, "c": 10.561}, "sites": [["Rb", "4a", 0.1055, 0.1921, 0], ["Rb", "4a", 0.115, 0.7835, 0.2488], ["Ti", "4a", 0.1271, 0.4997, 0.5745], ["Ti", "4a", 0.2483, 0.768, 0.8231], ["P", "4a", 0.0003, 0.3331, 0.3169], ["P", "4a", 0.1799, 0.0019, 0.5623], ["O", "4a", 0.0145, 0.4791, 0.4286], ["O", "4a", 0.0136, 0.5389, 0.6943], ["O", "4a", 0.0945, 0.8062, 0.8376], ["O", "4a", 0.0981, 0.2018, 0.2952], ["O", "4a", 0.1129, 0.1904, 0.5901], ["O", "4a", 0.1138, 0.8115, 0.5322], ["O", "4a", 0.222, 0.4607, 0.4315], ["O", "4a", 0.2226, 0.5451, 0.6845], ["O", "4a", 0.2479, 0.4579, 0.1743], ["O", "4a", 0.249, 0.5437, 0.9474]]}}, "measured": ["Measured at 293 K: a = 12.963 Å, b = 6.503 Å and c = 10.561 Å (Norberg et al., Acta Crystallographica B, 2003; COD 2103975). The relaxed volume is 2.6% larger. In the measured cell, the relaxed fractional coordinates put every atom within 0.06 Å of its measured place."], "notes_on_the_results": {"notes": ["Relaxed RbTiO(PO₄): space group Pna2_1, 64 atoms in the primitive cell, 14.28 Å³ per atom, 3.55 g/cm³", "Neighbours: Rb1 and Rb2 have 9 O at 2.77 to 3.40 Å [more O from 3.77 Å]. Ti1 and Ti2 have 6 O at 1.79 to 2.14 Å [TiO₆ octahedron, uneven bonds, angles 82 to 100°]. P1 and P2 have 4 O at 1.54 to 1.57 Å. O1, O6 and O10 have 1 P at 1.54 to 1.57 Å, 1 Ti at 1.98 to 2.14 Å (P–O–Ti 131 to 134°) and 2 Rb at 2.77 to 3.26 Å. O2, O4 and O9 have 1 P at 1.56 to 1.57 Å, 1 Ti at 2.00 to 2.09 Å (P–O–Ti 132 to 134°) and 2 Rb (1 at 2.77 to 2.84 and 1 at 3.12 to 3.19 Å). O3 and O5 have 1 P at 1.56 to 1.57 Å, 1 Ti at 2.02 to 2.04 Å (P–O–Ti 133 to 135°) and 1 Rb at 3.06 to 3.40 Å. O7 has 2 Ti at 1.83 and 1.91 Å (138° apart) and 2 Rb at 2.81 and 3.21 Å. O8 has 2 Ti at 1.79 and 2.00 Å (137° apart) and 2 Rb at 2.82 and 3.13 Å. The shortest Rb–P distance is 3.39 Å, Ti–Ti 3.49 Å, Rb–Ti 3.71 Å and Rb–Rb 3.76 Å.", "Formation energy: −2.740 eV per atom, from bcc Rb (space group Im-3m), hcp Ti (space group P6_3/mmc), black P (space group Cmce; measured enthalpies start from red P or else from white P, which lies higher) and O₂ molecules.", "Magnetism: no moments survive from a start with parallel spins.", "Band gap (rVV10): 3.02 eV, direct, at the zone-boundary point k = (0, 0.5, 0.5). The conduction bands are as low at Γ, to within 0.01 eV. Here k is in the reciprocal axes of the conventional cell."]}, "run_times": {"this_calculation": ["The learned potential PET-MAD, first guess at the structure, which DFT may not use (64 atoms): 24 s on 4 vCPUs (Intel Xeon).", "VASP, rVV10 single point, 2 runs (64 atoms): 17 min (8 k-points, spin-polarised, light settings) and 20 min (24 k-points) on 32 vCPUs (Intel Xeon).", "The learned potential PET-OMat, finite-difference Hessian to precondition DFT's relaxation (64 atoms): 23 s on 4 vCPUs (Intel Xeon).", "VASP, rVV10 relaxation (64 atoms, 8 k-points, 5 steps): 30 min on 32 vCPUs (AMD EPYC).", "VASP, rVV10 single point with band energies (64 atoms, 12 k-points, bands at 79 k-points): 2.4 h on 32 vCPUs (AMD EPYC).", "Together these used 112 vCPU-hours."]}}